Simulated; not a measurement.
{"formula": "InN", "space_group": "P6_3mc", "property": "a dopant's or impurity's charge states, levels and formation energy", "of": {"defect": "interstitial B"}, "series": ["Guests between the atoms in InN (P6_3mc)", "B between the atoms in different crystals"], "results": {"r²SCAN": {"method": {"name": "r²SCAN supercell at one k-point, searched from several starting structures in PBEsol, corrected for its size, and set against HSE06's band edges, with the energies of the states that are stable or nearly so from a larger supercell of 140 atoms at four k-points", "program": "VASP 6.6.1 for the supercells and the alignment of the band edges, and our DFT code for the host's permittivities, gap in HSE06 and competing phases, with our own scripts for the search, the relaxations and the size correction", "known_error": "As it's run here, against 10 measured levels of interstitials (all in Si or Ge), this method was 0.08 eV off on average, or 7% of the gap (18% at worst), where guessing mid-gap is 27% off. Any that it didn't find in the gap (2) count as at its edge. That passed our mark. For impurities of all sorts it missed our pass mark in Ge, since it lacked over a fifth of the levels and it often mistook the change from one guest to another: 29 levels were 24% of the gap off on average, and mostly too high. The tests of the method as it's run here weren't blind: the calculation, and our rules for which values count, were refined after results on those cases had been seen, though nothing was fitted to them. Formation energies were checked only for 8 interstitial 3d metals in Si, and were 0.43 eV (16%) from measured ones on average, and mostly too low.", "formation_energies": "They are VASP's, all lowered by 0.12 eV, which is our DFT code's difference from it on single points at a charge of +3, each with its own elements. That is because VASP's PAW files here are lighter."}, "values": {"host_band_gap_in_HSE06_eV": 0.68, "stable_charges": [3, 2, 1, 0], "transition_levels": [{"charges": "+3/+2", "rests_on": "a hydrogen-like model with r²SCAN's band mass", "above_valence_band_eV": 0.63, "below_conduction_band_eV": 0.05, "kind": "shallow donor"}, {"charges": "+2/+1", "rests_on": "a hydrogen-like model with r²SCAN's band mass", "above_valence_band_eV": 0.66, "below_conduction_band_eV": 0.02, "kind": "shallow donor"}, {"charges": "+1/0", "rests_on": "a hydrogen-like model with r²SCAN's band mass", "above_valence_band_eV": 0.67, "below_conduction_band_eV": 0.01, "kind": "shallow donor"}], "formation_energy_with_fermi_level_at_valence_band_top_eV": {"+3": 0.02, "+2": 0.65, "+1": 1.3, "0": 1.98}, "formation_energy_with_fermi_level_in_mid_gap_eV": 1.03, "growth_for_these_energies": {"chemical_potentials_from_elements_at_0_K_eV": {"B": -2.55}, "in_equilibrium_with": ["elemental In", "solid BN from the Materials Project"]}}, "bader_charges": {"method": "Bader's partition of r²SCAN's density in our DFT code, on VASP's structures and spins, in units of e. They are usually much smaller than formal charges.", "by_the_cell's_charge": {"+3": {"guest": 2.18, "nearest_neighbours": [{"element": "N", "count": 3, "mean_charge": -1.86, "in_the_perfect_crystal": -1.55}]}}}, "second_code": {"method": "Our DFT code repeated the stable states in r²SCAN as single points on VASP's structures and spins, with its own PAW files and its own energies of the elements. It then searched each for a lower electronic state, with the spin free and the atoms held. The structures, the band edges, any change in a larger supercell and any hydrogen-like estimate are taken from the first calculation, so those aren't checked.", "formation_energy_from_the_elements_in_mid_gap": {"VASP_eV": -1.39, "dft_eV": -1.52, "difference_as_percent": -8.8}, "search_by_charge": {"+3": "It found no state more than 0.05 eV lower."}}}, "HSE06": {"method": {"name": "HSE06 supercell at one k-point, with the atoms relaxed from where r²SCAN left them after a search in PBEsol, and corrected for its size, with r²SCAN's changes of energy in a larger supercell of 140 atoms at four k-points", "program": "Our DFT code, after the semilocal runs in VASP 6.6.1, with our own scripts for the search, the relaxations and the size correction", "known_error": "As it's run here, against 9 measured levels of interstitials (all in Si or Ge), this method was 0.13 eV off on average, or 12% of the gap (28% at worst), where guessing mid-gap is 26% off. Any that it didn't find in the gap (2) count as at its edge. That missed our pass mark, since it lacked over a fifth of the levels. It gave no value for 1 more. For impurities of all sorts it missed our pass mark in Ge, since it lacked over a fifth of the levels and it often mistook the change from one guest to another: 30 levels were 24% of the gap off on average, and mostly too high. The tests of the method as it's run here weren't blind: the calculation, and our rules for which values count, were refined after results on those cases had been seen, though nothing was fitted to them."}, "values": {"host_band_gap_eV": 0.68, "stable_charges": [3, 2, 1, 0], "transition_levels": [{"charges": "+3/+2", "rests_on": "a hydrogen-like model with r²SCAN's band mass", "above_valence_band_eV": 0.63, "below_conduction_band_eV": 0.05, "kind": "shallow donor"}, {"charges": "+2/+1", "rests_on": "a hydrogen-like model with r²SCAN's band mass", "above_valence_band_eV": 0.66, "below_conduction_band_eV": 0.02, "kind": "shallow donor"}, {"charges": "+1/0", "rests_on": "a hydrogen-like model with r²SCAN's band mass", "above_valence_band_eV": 0.68, "below_conduction_band_eV": 0.0, "kind": "shallow donor"}]}}, "DD-RSH-CAM": {"method": {"name": "DD-RSH-CAM supercell at one k-point, with the atoms relaxed from where r²SCAN left them after a search in PBEsol, and corrected for its size, with r²SCAN's changes of energy in a larger supercell of 140 atoms at four k-points", "program": "Our DFT code, after the semilocal runs in VASP 6.6.1, with our own scripts for the search, the relaxations and the size correction", "known_error": "As it's run here, against 9 measured levels of interstitials (all in Si or Ge), this method was 0.23 eV off on average, or 20% of the gap (54% at worst), and mostly too high, where guessing mid-gap is 26% off. Any that it didn't find in the gap (2) count as at its edge. That missed our pass mark, since it lacked over a fifth of the levels. It gave no value for 1 more. For impurities of all sorts it missed our pass mark in Ge, since it lacked over a fifth of the levels and it often mistook the change from one guest to another: 30 levels were 23% of the gap off on average, and mostly too high. The tests of the method as it's run here weren't blind: the calculation, and our rules for which values count, were refined after results on those cases had been seen, though nothing was fitted to them."}, "values": {"host_band_gap_eV": 0.68, "stable_charges": [3, 2, 1, 0], "transition_levels": [{"charges": "+3/+2", "rests_on": "a hydrogen-like model with r²SCAN's band mass", "above_valence_band_eV": 0.63, "below_conduction_band_eV": 0.05, "kind": "shallow donor"}, {"charges": "+2/+1", "rests_on": "a hydrogen-like model with r²SCAN's band mass", "above_valence_band_eV": 0.66, "below_conduction_band_eV": 0.02, "kind": "shallow donor"}, {"charges": "+1/0", "rests_on": "a hydrogen-like model with r²SCAN's band mass", "above_valence_band_eV": 0.68, "below_conduction_band_eV": 0.0, "kind": "shallow donor"}]}}}, "agreement": "The functionals r²SCAN, HSE06 and DD-RSH-CAM agree that this defect can turn positive (a donor level), and that it is stable at a charge of +3, +2, +1 and 0. A level counts here however deep it is, and needn't dope the crystal. Of the levels that can be compared, (+1/0) differs most: r²SCAN, HSE06 and DD-RSH-CAM make it shallow by the same hydrogen-like model, and differ by 1% of the gap. These results aren't independent: the hybrids start from r²SCAN's structures and spins, or from each other's, and try no other charge, and r²SCAN takes HSE06's band edges.", "formation_energy_from_the_elements_in_mid_gap": {"about": "The guest comes from its element at 0 K, and any atom that it replaces returns to its own, so no compound limits their chemical potentials. The Fermi level is in the middle of HSE06's gap, and each method has its own lowest charge there. The elements have r²SCAN's structures and magnetic orders in each method, but for weak moments and moves worth under 0.05 eV, and any change that r²SCAN found in a larger supercell is added in each. Unless it's noted otherwise, the r²SCAN and rev-vdW-DF2 values are VASP's, shifted by our DFT code's difference from it on single points in r²SCAN. The HSE06 value comes from the same code and supercells as its levels, with no dispersion forces. The rev-vdW-DF2 value comes from single points in VASP on r²SCAN's structures and spins, at each charge within 0.5 eV of the lowest in r²SCAN. HSE06's and rev-vdW-DF2's formation energies haven't been checked against measurements.", "r²SCAN": {"program": "VASP, shifted towards our DFT code", "charge": 3, "energy_eV": -1.52}, "HSE06": {"program": "our DFT code", "charge": 3, "energy_eV": -1.59, "by_charge_with_fermi_level_at_valence_band_top_eV": {"+3": -2.6}}, "rev-vdW-DF2": {"program": "VASP, shifted towards our DFT code", "charge": 3, "energy_eV": -1.38}, "agreement": {"on_the_sign": "they agree", "spread_eV": 0.21, "spread_as_percent_of_the_mean_size": 14}}, "explaining_quantities": {"about": "These are for the first supercell, and the charges that came out stable, except those whose energy is only an estimate. Each functional relaxes from the last one's structure, and stops once it's predicted to gain under 8 meV more (16 in r²SCAN, after its first step), so distances may be a few hundredths of an Å off its own minimum, or still the last one's. One k-point can split bonds that should be equal, by as much as 6% for a soft centre in a narrow gap, and so a splitting of that size doesn't show a real distortion. A guest's move off its site may be false too. Orbitals are Kohn–Sham ones at the supercell's one k-point, which misses the band edges, and count from that functional's own valence-band top with no correction for the cell's charge, so they aren't transition levels. The nearest atoms needn't all be bonded.", "host_band_edges_on_r²SCAN's_structure_with_the_mean_potentials_aligned": {"r²SCAN": {"valence_band_top_eV": 0.0, "conduction_band_bottom_eV": 0.08}, "HSE06": {"valence_band_top_eV": -0.49, "conduction_band_bottom_eV": 0.19}}, "host_static_permittivity_in_HSE06_principal_values": [12.0, 12.0, 13.5], "r²SCAN": {"moments_and_shares": "within VASP's atomic spheres", "by_charge": {"+3": {"nearest_atoms_Å": {"N": [1.51, 1.51, 1.53], "In": [2.49]}, "largest_move_of_a_host_atom_Å": 0.62, "the_cell's_moment_μB": 0, "highest_filled_orbital": {"eV": -0.18, "percent_on_the_guest": 0}, "lowest_empty_orbital": {"eV": 1.03, "percent_on_the_guest": 2}}}}, "HSE06": {"moments_and_shares": "Hirshfeld's and Voronoi's, in our DFT code", "by_charge": {"+3": {"nearest_atoms_Å": {"N": [1.51, 1.51, 1.53], "In": [2.47]}, "largest_move_of_a_host_atom_Å": 0.63, "the_cell's_moment_μB": 0, "highest_filled_orbital": {"eV": -0.22, "percent_on_the_guest": 0}, "lowest_empty_orbital": {"eV": 1.66, "percent_on_the_guest": 1}}}}, "DD-RSH-CAM": {"moments_and_shares": "Hirshfeld's and Voronoi's, in our DFT code", "by_charge": {"+3": {"nearest_atoms_Å": {"N": [1.5, 1.51, 1.53], "In": [2.47]}, "largest_move_of_a_host_atom_Å": 0.63, "the_cell's_moment_μB": 0, "highest_filled_orbital": {"eV": -0.24, "percent_on_the_guest": 0}, "lowest_empty_orbital": {"eV": 1.84, "percent_on_the_guest": 1}}}}}, "structure": {"host": {"relaxed_in": "r²SCAN", "relaxed_by": "our DFT code", "cell": {"a": 3.547, "c": 5.722}, "sites": [["In", "2b", "1/3", "2/3", 0], ["N", "2b", "1/3", "2/3", 0.3794]], "starting_structure": "a measured one from the Crystallography Open Database"}, "defect_in_r²SCAN": {"supercell_vectors_Å": [[10.642, 0.0, 0.0], [5.321, 9.217, 0.0], [0.0, 0.0, 11.444]], "the_16_nearest_atoms_from_the_guest_by_charge_Å": {"+3": [["N", -0.02, -1.51, 0.04], ["N", 1.31, 0.74, 0.09], ["N", -1.34, 0.74, 0.08], ["In", -0.03, 2.26, 1.03], ["In", 1.94, -1.21, 1.01], ["In", -1.97, -1.2, 1.0], ["In", 1.73, 0.94, -2.14], ["In", -1.77, 0.94, -2.13], ["In", -0.03, -2.09, -2.13], ["N", -0.02, 2.0, -2.75], ["N", 1.76, -1.1, -2.75], ["N", -1.81, -1.1, -2.75], ["N", -0.03, 2.01, 3.11], ["N", 1.76, -1.11, 3.1], ["N", -1.81, -1.11, 3.09], ["N", -0.02, 4.11, 0.1]]}}}, "notes": {"on all the methods": ["Charges from +3 to −1 were calculated, in a supercell of 72 atoms whose images lie 10.6 Å apart. There, at one mean-value k-point, away from Γ, VASP relaxed 62 defect structures with PBEsol, and then, with r²SCAN, the best at each charge that the defect held. A relaxation stops, often at its first step in the second functional, once it is predicted to gain under 4 meV more in the first or 8 meV in the second (16 after its first step), and that gain is counted. One that runs out of steps may have up to 50 meV left. The size correction (after Kumagai and Oba) uses a static permittivity of 12.0 to 13.5 by axis, from our DFT code's perturbation theory with HSE06. That permittivity may not be converged. Of the structures in PBEsol, 24 began from random places, at charges of +3 and +2, and 13 of these came to no usable end. Where PBEsol left other forms near the best there, the lowest few were relaxed in r²SCAN too. Last, three in PBEsol began from the best structure of a nearby charge. That stage found no clearly lower state that is counted. Since the first supercell's size can decide between close structures, two more of them, at a charge of +3, were relaxed in r²SCAN in a larger one too. For the charge +3 such a structure lies 0.41 eV (61% of HSE06's gap) below the earlier choice there, and about level with it in the first supercell. It takes that one's place in both cells. A structure that was replaced didn't go on to the hybrids, in which it could be the lower.", "Only its likeliest places and some random ones were calculated, so a lower one may have been missed.", "A guest that takes a host atom's site, and leaves that atom between the others, can count as this defect too, but the search often misses such forms. The values aren't compared with those of the two as separate defects, which may cost less.", "With so narrow a gap in r²SCAN the bands are far from parabolic, so the band mass is rough, and so is a shallow level's depth.", "Only the nearest neighbours are listed, so longer bonds may be left out.", "Every value leaves out spin–orbit coupling.", "The host was relaxed with its symmetry kept. On a coarser k-mesh that both codes took, VASP's gap with the supercell's PAW files differs from our DFT code's in HSE06 by −0.010 eV (−1.4%), and in DD-RSH-CAM by +0.002 eV (+0.3%).", "DD-RSH-CAM's share of exact exchange comes from the electronic permittivity in HSE06, since r²SCAN nearly closes the gap, and wasn't made self-consistent. Fitted to the screening in the random-phase approximation on r²SCAN's bands, its inverse range is 1.35 Å⁻¹.", "The search can still miss a lower structure. In 91 settled defects of a random sample, twelve further random starting structures at each charge that they held lowered the least energy at some Fermi level by over 0.1 eV in 11, in r²SCAN's first supercell. The median of those falls was 0.4 eV (17% of the gap), and the largest 1.9 eV. Counting unstable charges too, 27 of 424 states fell by over 0.1 eV. This record's values include no such further random structures.", "To scale any error here, 0.1 eV is 15% of this crystal's gap in HSE06. The tests and other runs of ours that the methods' notes cite mostly used earlier builds of the programs."], "on r²SCAN": ["Aligned by the mean electrostatic potential, HSE06's valence-band top lies 0.49 eV below r²SCAN's, and its conduction-band bottom 0.11 eV above r²SCAN's, whose gap is 0.08 eV with the supercell's settings. Unless it is said below, a deep level stays put while those edges move, so its depth changes by that edge's shift.", "With r²SCAN, VASP also relaxed the states that are stable or nearly so in a larger supercell, of 140 atoms whose images lie 13.6 Å apart, and corrected them likewise. That changed their energies by −0.50 eV at +3. In that cell they and the perfect crystal were last relaxed with four k-points in place of one, which by itself changed their energies by up to 0.01 eV. The results include those changes, while the structures are the first cell's. Any other charge takes the change of the nearest one that was repeated, or of that one's earlier structure where the larger cell chose another. Counting from the valence-band top, and with the structures that the larger cell chose, the first cell alone gave (+3/+2) shallow, about 0.048 eV from the conduction-band bottom by a hydrogen-like model; (+2/+1) shallow, about 0.021 eV from the conduction-band bottom by a hydrogen-like model; (+1/0) shallow, under 0.01 eV from the conduction-band bottom by a hydrogen-like model. A still larger cell might move the formation energy by up to as much again, either way.", "The level (+3/+2) is shallow: no deeper state of its electron was found by a search that began in PBEsol, and a hydrogen-like model with a calculated band mass of 0.062 free-electron masses binds it by roughly 0.048 eV. The level (+2/+1) is shallow: no deeper state of its electron was found by a search that began in PBEsol, and a hydrogen-like model with a calculated band mass of 0.062 free-electron masses binds it by roughly 0.021 eV. The level (+1/0) is shallow: no deeper state of its electron was found by a search that began in PBEsol, and a hydrogen-like model with a calculated band mass of 0.062 free-electron masses binds it by under 0.01 eV.", "At a charge of +3, it has 3 N at 1.52 Å.", "By these energies the crystal can't form from N₂ at 1000 K and 1 bar (−1.03 eV for N), so the growth that needs the least of that gas is taken, whether or not it is the best. From its element at 0 K, whatever else that would form, it costs 2.55 eV less.", "With the Fermi level at the valence-band top, the formation energy is 7.64 eV at a charge of −1. By these runs that charge is never stable, and in a larger cell the defect may not keep it.", "The chemical potentials rest on energies at 0 K in r²SCAN, by our DFT code, of the elements, the host and any competing phases, each relaxed within its symmetry and searched for lower magnetic states in small cells. Those phases were picked from lists of known and predicted crystals by earlier calculations and learned potentials' estimates, so one may have been missed. Unmeasured cells that seem to be only the host with a little of the guest weren't counted."], "on HSE06": ["Our DFT code then relaxed the perfect cell and five of the defect's structures in HSE06, on the same lattice. The perfect cell's atoms hardly moved. The valence-band top and the gap of 0.68 eV are HSE06's by our DFT code for the crystal's own cell, whose atoms were relaxed likewise, but on a k-mesh and with its symmetry kept. That hardly changed the gap.", "At each structure's end our DFT code searched for a lower electronic state, with the net spin free. The atoms were held in that search, so it can miss a state that is lower only once they have moved. For the states that count it found none more than 0.03 eV lower.", "With r²SCAN, VASP also relaxed the states that are stable or nearly so in a larger supercell, of 140 atoms whose images lie 13.6 Å apart, and corrected them likewise. That changed their energies by −0.50 eV at +3. In that cell they and the perfect crystal were last relaxed with four k-points in place of one, which by itself changed their energies by up to 0.01 eV. HSE06 wasn't run in that cell, and its energies at those charges are given the same changes. Any other charge takes the change of the nearest one that was repeated, or of that one's earlier structure where the larger cell chose another.", "As the Fermi level rises through the gap, the defect's charge goes from +3 to +2, then +1, then 0. (+3/+2) is shallow: no deeper state of its electron was found, and a hydrogen-like model with a calculated band mass of 0.062 free-electron masses binds it by roughly 0.048 eV. (+2/+1) is shallow: no deeper state of its electron was found, and a hydrogen-like model with a calculated band mass of 0.062 free-electron masses binds it by roughly 0.021 eV. (+1/0) is shallow: no deeper state of its electron was found, and a hydrogen-like model with a calculated band mass of 0.062 free-electron masses binds it by under 0.01 eV. No negative state was found to be stable in the gap.", "Counting from the valence-band top, the study from r²SCAN's energies, in the same gap, has (+3/+2) shallow, about 0.048 eV from the conduction-band bottom by a hydrogen-like model; (+2/+1) shallow, about 0.021 eV from the conduction-band bottom by a hydrogen-like model; (+1/0) shallow, under 0.01 eV from the conduction-band bottom by a hydrogen-like model.", "At a charge of +3, it has 3 N at 1.51 Å.", "In HSE06 some of the charge is in a band at a charge of +1, so that state is left out.", "The defect's own relaxation in HSE06 gained 0.03 eV at +3, 0.03 eV at +2, 0.04 eV at 0 and 0.03 eV at −1.", "These further numbers aren't settled. A state at a charge of +1 isn't counted, since some of the charge is in a band. If it is counted, then by HSE06's own states, at +3, +2, +1, 0 and −1, (+2/+1) lies 0.58 eV inside the conduction band. The energy of so spread an electron depends on the cell. At its one k-point, the perfect crystal's lowest empty level lies 1.30 eV above the conduction-band bottom, and the electron gains up to 0.12 eV by exchange with itself.", "A shallow level's depth isn't the hybrid's own, since the model takes the mass and permittivity that the study in r²SCAN used."], "on DD-RSH-CAM": ["Our DFT code then relaxed the perfect cell and five of the defect's structures in DD-RSH-CAM, on the same lattice. The perfect cell's atoms hardly moved. The valence-band top and the gap of 0.68 eV are DD-RSH-CAM's by our DFT code for the crystal's own cell, whose atoms were relaxed likewise, but on a k-mesh and with its symmetry kept. That hardly changed the gap. DD-RSH-CAM's share of exact exchange falls from 100% at short range to 14% at long range, which is the inverse of the crystal's electronic permittivity, and is half way between at 0.4 Å.", "At each structure's end our DFT code searched for a lower electronic state, with the net spin free. The atoms were held in that search, so it can miss a state that is lower only once they have moved. For the states that count it found none more than 0.03 eV lower.", "With r²SCAN, VASP also relaxed the states that are stable or nearly so in a larger supercell, of 140 atoms whose images lie 13.6 Å apart, and corrected them likewise. That changed their energies by −0.50 eV at +3. In that cell they and the perfect crystal were last relaxed with four k-points in place of one, which by itself changed their energies by up to 0.01 eV. DD-RSH-CAM wasn't run in that cell, and its energies at those charges are given the same changes. Any other charge takes the change of the nearest one that was repeated, or of that one's earlier structure where the larger cell chose another.", "As the Fermi level rises through the gap, the defect's charge goes from +3 to +2, then +1, then 0. (+3/+2) is shallow: no deeper state of its electron was found, and a hydrogen-like model with a calculated band mass of 0.062 free-electron masses binds it by roughly 0.048 eV. (+2/+1) is shallow: no deeper state of its electron was found, and a hydrogen-like model with a calculated band mass of 0.062 free-electron masses binds it by roughly 0.021 eV. (+1/0) is shallow: no deeper state of its electron was found, and a hydrogen-like model with a calculated band mass of 0.062 free-electron masses binds it by under 0.01 eV. No negative state was found to be stable in the gap.", "Counting from the valence-band top, the study from r²SCAN's energies, in HSE06's gap of 0.7 eV, has (+3/+2) shallow, about 0.048 eV from the conduction-band bottom by a hydrogen-like model; (+2/+1) shallow, about 0.021 eV from the conduction-band bottom by a hydrogen-like model; (+1/0) shallow, under 0.01 eV from the conduction-band bottom by a hydrogen-like model.", "At a charge of +3, it has 3 N at 1.51 Å.", "In DD-RSH-CAM some of the charge is in a band at a charge of +1, so that state is left out.", "The defect's own relaxation in DD-RSH-CAM gained 0.03 eV at +3, 0.03 eV at +2, 0.03 eV at 0 and 0.04 eV at −1.", "These further numbers aren't settled. A state at a charge of +1 isn't counted, since some of the charge is in a band. If it is counted, then by DD-RSH-CAM's own states, at +3, +2, +1, 0 and −1, (+2/+1) lies 0.63 eV inside the conduction band. The energy of so spread an electron depends on the cell. At its one k-point, the perfect crystal's lowest empty level lies 1.47 eV above the conduction-band bottom, and the electron gains up to 0.24 eV by exchange with itself.", "A shallow level's depth isn't the hybrid's own, since the model takes the mass and permittivity that the study in r²SCAN used."]}, "run_times": ["HSE06 single point, with a search for lower states, in our DFT code (72 atoms): 370 s on 8 vCPUs (AMD EPYC).", "HSE06 relaxation, with a search for lower states, in our DFT code, 6 runs (72 to 73 atoms): 177 to 1,096 s each on 8 vCPUs (AMD EPYC, Intel Xeon).", "HSE06 band edges of the host in our DFT code (4 atoms): 7 s on 16 vCPUs (AMD EPYC).", "HSE06 relaxation of the host's own cell in our DFT code (4 atoms): 11 s on 8 vCPUs (AMD EPYC).", "DD-RSH-CAM single point, with a search for lower states, in our DFT code (72 atoms): 1,357 s on 8 vCPUs (Intel Xeon).", "DD-RSH-CAM relaxation, with a search for lower states, in our DFT code, 6 runs (72 to 73 atoms): 255 to 1,902 s each on 8 vCPUs (AMD EPYC, Intel Xeon).", "DD-RSH-CAM band edges of the host in our DFT code, 2 runs (4 atoms): 10 to 19 s each on 16 vCPUs (AMD EPYC, Intel Xeon).", "DD-RSH-CAM relaxation of the host's own cell in our DFT code (4 atoms): 12 s on 8 vCPUs (AMD EPYC).", "HSE06 single point of a reference in our DFT code (12 atoms): 19 s on 8 vCPUs (AMD EPYC).", "r²SCAN single point, with a search for lower states, in our DFT code, 2 runs (72 to 73 atoms): 64 to 86 s each on 8 vCPUs (AMD EPYC, Intel Xeon).", "r²SCAN single point of a reference in our DFT code (12 atoms): 3 s on 8 vCPUs (AMD EPYC)."]}